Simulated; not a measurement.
{"formula": "Ti5W", "space_group": "P-62m", "property": "Bader charges", "method": {"name": "r²SCAN, with Bader's analysis of the density", "program": "our DFT code", "known_error": "In our tests on over 100 crystals, our DFT code's and VASP's mean charges of an element differed by 0.01 e in the median, and by about 0.3 e at most, in perchlorates, where our DFT code's match a calculation with all the electrons."}, "notes": ["Sites are numbered by element in the order of the structure's list, and are given only where an element's atoms differ by 0.05 e or more.", "A Bader charge is not an oxidation state: in a salt it's usually smaller, and in an alloy it also counts how the atoms share the space.", "Our own script averages the atoms' charges, and gives any maximum of the density on a bond between two like atoms of a non-metal or metalloid to those atoms.", "Electrons between the atoms, as in an electride, count as an atom's unless the density has a maximum there.", "The values leave out spin–orbit coupling."], "caution": "The crystal's structure or ground state is in some doubt; see the notes after the results.", "structure": {"cell": {"a": 5.005, "c": 4.694}, "sites": [["Ti", "2c", "1/3", "2/3", 0], ["Ti", "3g", 0.3194, 0, 0.5], ["W", "1a", 0, 0, 0]], "relaxed_in": "r²SCAN", "starting_structure": "a calculated one from the Open Quantum Materials Database"}, "values": {"mean_charges_e": {"Ti": 0.6, "W": -3.01}, "charges_of_unlike_sites_e": {"Ti1": 0.76, "Ti2": 0.5}, "mean_basin_volumes_Å3": {"Ti": 14.0, "W": 32.0}}, "ground_state": {"method": "r²SCAN", "program": "our DFT code", "energy_above_hull_meV_per_atom": 148, "magnetic_order": "ferromagnetic"}, "notes_on_the_results": {"notes": ["The remaining notes are on the crystal's structure and ground state.", "Another structure of this formula, one from Alexandria in space group Cmmm, lies 73 meV per atom below the crystal.", "DFT often gives a metal weak moments that the real one lacks, so this one's may not be real."]}, "run_times": {"this_property": ["Our DFT code, r²SCAN single point with Bader charges (6 atoms, 1,100 k-points, spin-polarised): 1.9 min on 4 vCPUs (Intel Xeon)."]}}